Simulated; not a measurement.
{"formula": "Li8PtO6", "space_group": "R-3", "property": "Seebeck coefficient against doping and temperature", "of": {"carriers": "holes"}, "method": {"name": "Boltzmann equation at a constant relaxation time, on r²SCAN's bands with spin–orbit coupling", "program": "The DFT code and BoltzTraP2 26.3.1", "known_error": "In our only tests with gaps over 1 eV in r²SCAN, on three oxides and TiCoSb, whose gaps reach 2.2 eV, it fell short of all 14 measured coefficients, typically by a third."}, "notes": ["BoltzTraP2 interpolated the bands from 107 k-points that symmetry leaves distinct, and misses further points near the edges by about 1 meV.", "Each mass is that of one parabolic band with as many holes and the same conductivity or Seebeck coefficient.", "The values without an axis are for grains of all orientations side by side.", "While one sign of carrier conducts, the coefficient depends on how the relaxation time changes with energy, and not on its length. The second set of values has scattering in proportion to the density of states, which in doped crystals missed measurements by more, nearly always falling short, and sometimes had the wrong sign.", "Doping only moves the Fermi level in the static crystal's bands, which is crude at 10²¹ per cm³. Phonon drag and polarons are left out, and whether the crystal can be so doped or so heated isn't calculated.", "The remaining notes are on the crystal's structure and ground state.", "In our tests on compounds of Rh, Ir, Pd, Pt or Au with oxygen or a halogen, the gap in r²SCAN was typically 30 to 50% narrower than HSE06's, which may itself be too wide."], "caution": "Some of these results are doubtful; see the notes after them.", "values": {"net_doping_per_cm3": [1e+18, 1e+19, 1e+20, 1e+21], "seebeck_coefficient_microvolt_per_K": {"300 K": [794, 596, 397, 199], "600 K": [824, 625, 426, 225], "900 K": [833, 634, 436, 233]}, "seebeck_coefficient_with_scattering_by_density_of_states_microvolt_per_K": {"300 K": [762, 563, 366, 176], "600 K": [819, 621, 422, 223], "900 K": [836, 638, 440, 239]}, "seebeck_coefficient_by_axis_microvolt_per_K": {"a": {"300 K": [785, 586, 388, 190], "600 K": [816, 618, 419, 218], "900 K": [828, 629, 430, 228]}, "c": {"300 K": [806, 607, 409, 211], "600 K": [831, 633, 434, 232], "900 K": [838, 640, 441, 238]}}, "conductivity_over_relaxation_time_1e18_per_ohm_m_s": {"300 K": [0.0035, 0.035, 0.35, 3.2], "600 K": [0.0022, 0.022, 0.22, 2.1], "900 K": [0.0016, 0.016, 0.16, 1.5]}, "conductivity_over_relaxation_time_by_axis_1e18_per_ohm_m_s": {"a": {"300 K": [0.0029, 0.029, 0.29, 2.6], "600 K": [0.0017, 0.017, 0.17, 1.6], "900 K": [0.0012, 0.012, 0.12, 1.1]}, "c": {"300 K": [0.0046, 0.046, 0.46, 4.3], "600 K": [0.0031, 0.031, 0.31, 3.0], "900 K": [0.0023, 0.023, 0.23, 2.2]}}, "fermi_level_below_the_valence_band_top_eV": {"300 K": [-0.19, -0.13, -0.07, 0.0], "600 K": [-0.42, -0.31, -0.19, -0.06], "900 K": [-0.67, -0.49, -0.31, -0.13]}, "conductivity_mass_in_electron_masses": {"300 K": [8.1, 8.1, 8.1, 8.8], "600 K": [13, 13, 13, 14], "900 K": [18, 18, 18, 19]}, "seebeck_mass_in_electron_masses": {"300 K": [10, 10, 10, 9.5], "600 K": [6.4, 6.4, 6.4, 5.9], "900 K": [4.6, 4.6, 4.6, 4.2]}, "highest_power_factor_over_relaxation_time_1e10_W_per_m_K2_s": {"300 K": 13, "600 K": 10, "900 K": 8.0}, "doping_at_that_power_factor_per_cm3": {"300 K": 1e+21, "600 K": 1e+21, "900 K": 1e+21}, "seebeck_coefficient_at_that_power_factor_microvolt_per_K": {"300 K": 199, "600 K": 225, "900 K": 233}, "gap_of_these_bands_eV": 2.64}, "structure": {"cell": {"a": 5.391, "c": 14.95}, "sites": [["Li", "6c", 0, 0, 0.3424], ["Li", "18f", 0.0172, 0.3158, 0.2158], ["Pt", "3a", 0, 0, 0], ["O", "18f", 0.0122, 0.3168, 0.0803]], "relaxed_in": "r²SCAN", "starting_structure": "a calculated one from the Materials Project"}, "ground_state": {"method": "r²SCAN", "program": "dft", "energy_above_hull_meV_per_atom": 0, "magnetic_order": "none"}, "notes_on_the_results": {"notes": ["The holes are so heavy that they may hop rather than move in bands, which the calculation assumes.", "The bands have a gap of 2.64 eV, against a gap of 2.67 eV without spin–orbit coupling.", "Within 0.3 eV of their top, the valence bands have maxima at the zone-boundary point k = (0, 0.5, 1) (3 valleys). Here k is in the reciprocal axes of the conventional cell. Valleys with a barrier of under 15 meV between them count as one.", "The highest power factor is sought among the dopings of 10¹⁷ to 10²¹ per cm³ that give the coefficient the carriers' own sign, and leave the Fermi level within 0.5 eV of the gap. At 300, 600 and 900 K it is still rising at one of those limits."]}, "run_times": {"this_property": ["r²SCAN+SOC single point with band energies, 2 runs (15 atoms, 81 k-points): 11 s (bands at 71 k-points) and 13 s (bands at 60 k-points) on 16 vCPUs (AMD EPYC).", "BoltzTraP2, band interpolation and Boltzmann transport (15 atoms, 5 bands, 107 irreducible k-points): 5 s on 4 vCPUs (Intel Xeon).", "BoltzTraP2, band interpolation and search for valleys (15 atoms, 5 bands, 107 irreducible k-points): 2 s on 4 vCPUs (Intel Xeon).", "Together these used 6.9 vCPU-minutes."]}}